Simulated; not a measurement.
{"formula": "Ca4Bi2O", "space_group": "I4/mmm", "property": "barrier to an ion's migration", "of": {"ion": "Ca", "charge": 2, "mechanism": "interstitial", "path": "the easiest"}, "method": {"name": "r²SCAN+rVV10 in a supercell, on paths from nudged elastic bands in the learned potential PET-MAD", "program": "The DFT code, with UPET 0.3.1 and ASE 3.30 for the paths", "known_error": "For insulators' own interstitials we have compared only four barriers with measurements, and plain r²SCAN was 0.2 to 0.4 eV too low for F in three fluorites, and 0.06 for Ag in AgBr."}, "notes": ["The barrier is the least energy, above the lowest form of one isolated interstitial, at which the hops that were found join into an endless path. The energy to make the interstitial, its binding to other defects, and zero-point motion are left out.", "The supercell has 63 atoms and repeats every 12.9 Å, with the crystal's lattice held. The interstitial is made by adding Ca²⁺, against a uniform background charge, so no polaron goes with it.", "The potential's own values, the hops' lengths and the size corrections come from structures that the learned potential PET-MAD relaxed and DFT didn't. The potential was trained on r²SCAN, and has no notion of charge.", "Each energy has its own size correction, for the strain between the defect and its periodic copies, which the potential finds in a cell of 252 atoms.", "Fixed settings of the search for hops, unless a run says otherwise: BFGS relaxes the defect's forms to 0.015 eV/Å or for 150 steps, whichever comes first. A band starts with 5 to 9 images between its ends, and has springs of 1 eV/Å² and the improved tangent. FIRE moves it to 0.3 eV/Å or for 25 steps, and then, with its top image climbing and looser limits for the others, to 0.04 eV/Å or for 80 steps. A band that passes a resting place is split there. A top image that hasn't settled is then moved on its own, by BFGS. A hop is given up if its ends relax to other places, if over 0.12 eV/Å is left on its top image, or if an atom jumps over 2.2 Å between images. In a larger cell BFGS relaxes each form and saddle to 0.01 eV/Å or for 110 steps, with a saddle kept from moving along its band. Any band still running 120 minutes into the search is stopped, and so is any relaxation at 180 minutes.", "Fixed settings of DFT's correction of a hop: it takes up to 10 quasi-Newton steps, which start from the potential's force constants and move no atom over 0.2 Å. They end once the next is predicted to change the energy by under 0.02 eV, or 0.06 after the last that is allowed, and that change is added. A saddle whose first forces reach 0.15 eV/Å (rms) is also tested by a step off it.", "The values leave out spin–orbit coupling.", "The remaining notes are on the crystal's structure and ground state.", "Without spin–orbit coupling, the gap in r²SCAN+rVV10 of a compound of Pb, Bi or Po can be far wider than the real one, as it is in PbTe and Bi₂Te₃.", "With spin–orbit coupling a gap in r²SCAN+rVV10 is usually too narrow, so it needn't be nearer the real one than the gap without."], "caution": "Some of these results are doubtful; see the notes after them.", "structure": {"cell": {"a": 4.716, "c": 16.418}, "sites": [["Ca", "4c", 0, 0.5, 0], ["Ca", "4e", 0, 0, 0.1631], ["Bi", "4e", 0, 0, 0.3594], ["O", "2a", 0, 0, 0]], "relaxed_in": "r²SCAN+rVV10", "starting_structure": "a calculated one from the Materials Project"}, "values": {"barrier_eV": 0.75, "path_crosses_the_crystal": "in the ab plane", "hops_calculated_in_DFT": [{"between": "two like interstitial sites", "atoms_move_by_Å": [2.76, 2.76], "saddle_above_the_lowest_form_eV": 0.75}], "neighbours_of_the_ion_that_moves_farthest": {"at_the_limiting_saddle": "3 Bi at 2.95 Å, 1 more Bi at 3.50 Å and 4 O at 4.31 to 5.03 Å", "nearest_other_atom_there": "Ca at 3.35 Å", "nearest_Bi_there_had_they_not_moved": "2.78 to 2.87 Å"}, "size_correction_in_the_barrier_eV": -0.04, "by_the_learned_potential_alone": {"barrier_eV": 0.84, "energies_along_the_limiting_hop_without_size_correction_eV": [0.0, 0.22, 0.54, 0.82, 0.89, 0.79, 0.52, 0.2, 0.0], "limiting_hop_bows_by_Å": 0.0}}, "ground_state": {"method": "r²SCAN+rVV10", "program": "dft", "energy_above_hull_meV_per_atom": 0, "magnetic_order": "none"}, "notes_on_the_results": {"notes": ["As the potential relaxes it, without DFT, the interstitial is at (0.00, 0.50, 0.25), with 4 Bi at 3.00 Å and 4 Ca at 3.15 Å.", "On the potential's interstitial and saddle, r²SCAN+rVV10 found forces of 0.06 eV/Å (rms). Relaxing them in r²SCAN+rVV10 moved atoms by up to 0.12 Å. That took 1 step for the interstitial and 1 step for the saddle.", "No barrier is given for all three directions, since the search in the learned potential found no path in all three directions among the hops of up to 6.3 Å that it screened. It dropped 1 of those, for lying over about 5 eV halfway or for sliding to another resting place. Longer hops, and paths by way of any but the lowest few resting places, weren't tried.", "In the supercell the potential has 0.89 eV for the saddle that limits its own easiest path, and on the same structures, with no atom moved, a second potential, PET-OMat, has 0.81 eV.", "The search follows a limited number of forms and hops, and can miss a lower path. Of 4 candidate hops, 1 was followed to a saddle."]}, "run_times": {"this_property": ["The learned potential PET-MAD, relaxations and nudged elastic bands for an interstitial's hops (64 atoms, at least 1 path, minima and saddles relaxed again with 253 atoms): 86 s on 16 vCPUs (Intel Xeon).", "The learned potential PET-MAD, finite-difference Hessian to precondition DFT's steps, 2 runs (64 atoms): 53 to 56 s each on 4 vCPUs (AMD EPYC).", "r²SCAN+rVV10 single point, 4 runs (64 atoms, 1 k-point, charged cell): 3.9 to 5.2 min each on 4 vCPUs (AMD EPYC), summing to 18 min.", "Together these used 1.7 vCPU-hours."]}}